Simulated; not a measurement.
{"reaction": "MoCl5(hmds) → MoCl5 + hmds", "what": "Loss of hmds from (bis(trimethylsilyl)amido)pentachloromolybdenum as a radical, in the gas", "ligands": {"hmds": "bis(trimethylsilyl)amido"}, "about": "Each species is calculated as one uncharged molecule in vacuum, in its lowest form found, whatever its form in a real solid, liquid or vapour. Molecules are chosen to fill series, and some have never been made.", "series": ["Loss of X from MoCl5X as a radical, in the gas"], "method": {"program": "The DFT code, in Gaussian basis sets, with all electrons and scalar relativity (X2C).", "structures": "Shapes, conformers and spins were searched with the learned potential OrbMol-v2. The lowest few of each spin were then relaxed in PBE0-D3(BJ), which also gave the harmonic vibrations. That used x2c-TZVPPall on C and H, and the energies' basis on other atoms.", "energies": "Single points on those structures, each with a search for lower electronic states, in x2c-TZVPPall (quadruple zeta from K on) with added diffuse functions, and with no counterpoise correction. Open shells are unrestricted, and so is a singlet where that lowers it. Each species has the spin that is lowest in ωB97M-V, which is the main method. ωB97M(2) is a double hybrid. Its second-order term can fail badly for a partly filled d shell, above all in the first row.", "CCSD(T)": "On restricted Hartree–Fock orbitals, in x2c-TZVPPall, plus MP2's change on going to x2c-QZVPPall with added diffuse functions. Hf to Hg instead have cc-pwCVTZ-PP and cc-pwCVQZ-PP, with core potentials. The valence is correlated, with any shells just under it, and the rest is frozen. It isn't extrapolated to a complete basis.", "thermal_terms": "An ideal gas at 1 bar, of rigid rotors with PBE0-D3(BJ)'s unscaled harmonic vibrations. The entropy of modes under about 100 cm⁻¹ is damped by Grimme's formula. Only one conformer counts, so entropies and free energies of floppy molecules are rough. All the methods share these terms, and the spin–orbit shift.", "charges_and_bond_orders": "Intrinsic charges and spin populations come from the DFT code's own form of intrinsic atomic orbitals, and bond orders are Wiberg–Mayer indices in similar orbitals.", "spin_orbit_coupling": "Its shift is that of self-consistent two-component PBE0, in a triple-zeta basis with spin–orbit core potentials on heavy atoms. A light degenerate radical has its first-order lowering instead, and a free F, Cl or Br atom has its hydride's shift plus that lowering (an atom's from the DFT code's built-in PBE atom)."}, "check_against_measurements": "This reaction counts as unchecked, as the check had too few cases like it. On 30 measured transition metals' bond enthalpies (nearly all to F, Cl or methyl, and none of them to Zr or Hf), ωB97M-V is off by a mean of 18 kJ/mol (4.8%), and passes the marks that were set beforehand.", "check_of_the_search": "Of 139 random reactions that were searched again, with 2.5 times the effort and other random starts, 0 of 263 species and 2 of 32 saddles came out over 4 kJ/mol lower. The largest fall in a barrier was 41 kJ/mol (13%). The reaction enthalpies moved by a mean of 0.1 kJ/mol (0.04%). That leaves out 1 whose repeat hadn't ended.", "doubts": ["Some of these results are doubtful; see the notes after them."], "products_less_reactants": {"enthalpy_at_298_K_kJ_per_mol": {"ωB97M-V": 128.8, "PBE0-D3(BJ)": 138.1, "r²SCAN-D4": 143.0, "ωB97M(2)": 180.5, "CCSD(T)": 170.3}, "agreement": "The 5 values agree on its sign. They span 52 kJ/mol, or 40% of ωB97M-V's.", "its_parts_kJ_per_mol": {"ωB97M-V electronic energy": 141.6, "spin–orbit shift": -1.7, "PBE0-D3(BJ) zero-point energy": -14.3, "heating to 298 K": 3.2}, "PBE0-D3(BJ)_entropy_at_298_K_J_per_mol_K": 230, "ωB97M-V_Gibbs_energy_at_1_bar_kJ_per_mol": {"298 K": 60, "500 K": 13, "700 K": -34}, "D3(BJ)_dispersion's_part_of_PBE0's_value_kJ_per_mol": 58.3}, "the_broken_bond_in_PBE0-D3(BJ)": {"ligand": "hmds", "distances_Å": {"Mo–N": 1.861}, "bond_order": 1.38, "relaxed_force_constant_N_per_m": 375, "ligand's_intrinsic_charge_e": 0.2, "ligand's_Bader_charge_e": 0.01, "electronic_energy_to_part_the_unrelaxed_fragments_kJ_per_mol": 380, "their_relaxation_afterwards_kJ_per_mol": {"the rest": -165, "the ligand": -64}}, "repeat_with_ωB97M-V's_structures": {"reaction": {"enthalpy_at_298_K_kJ_per_mol": {"ωB97M-V": 132.9, "PBE0-D3(BJ)": 131.3, "r²SCAN-D4": 136.2, "ωB97M(2)": 178.7}, "change_from_the_first_kJ_per_mol": {"ωB97M-V electronic energy": 4.0, "zero-point energy": 0.6}}}, "ceilings_on_the_rate": {"method": "A rough ceiling, as no path was searched: the equilibrium constant, times the rate at which the two products would rejoin if every collision of hard spheres 5 Å across did so, and at most kT/h. A barrier to rejoining, a change of spin or the need to line up makes the real rate lower, perhaps by powers of ten. It's the forward rate alone, in the high-pressure limit, so a small molecule at a reactor's pressure can be far slower, and a surface far faster. The rates aren't checked against measurements, and an error of 10 kJ/mol changes one 8-fold at 300 °C. The methods share their entropies, whose error can be tenfold too, and isn't in the spread.", "200 °C": {"log10_of_the_rate_per_s": {"ωB97M-V": 7.5, "PBE0-D3(BJ)": 6.5, "r²SCAN-D4": 5.9, "ωB97M(2)": 1.8, "CCSD(T)": 2.9}, "spread_across_methods_in_powers_of_ten": 5.7, "in_ωB97M-V": {"set_by": "the products' parting", "ΔH_kJ_per_mol": 128, "log10_of_the_prefactor_of_exp(−ΔH/RT)_per_s": 21.6}}, "300 °C": {"log10_of_the_rate_per_s": {"ωB97M-V": 9.9, "PBE0-D3(BJ)": 9.1, "r²SCAN-D4": 8.7, "ωB97M(2)": 5.2, "CCSD(T)": 6.2}, "spread_across_methods_in_powers_of_ten": 4.7, "in_ωB97M-V": {"set_by": "the products' parting", "ΔH_kJ_per_mol": 127, "log10_of_the_prefactor_of_exp(−ΔH/RT)_per_s": 21.5}}, "400 °C": {"log10_of_the_rate_per_s": {"ωB97M-V": 11.7, "PBE0-D3(BJ)": 10.9, "r²SCAN-D4": 10.6, "ωB97M(2)": 7.7, "CCSD(T)": 8.4}, "spread_across_methods_in_powers_of_ten": 4.0, "in_ωB97M-V": {"set_by": "the products' parting", "ΔH_kJ_per_mol": 126, "log10_of_the_prefactor_of_exp(−ΔH/RT)_per_s": 21.4}}}, "species": [{"species": "MoCl5(hmds)", "name": "(bis(trimethylsilyl)amido)pentachloromolybdenum", "formula": "C6H18Cl5MoNSi2", "spin": "singlet", "starts_relaxed": {"by the learned potential": 32, "by DFT, until clearly higher": 2}, "in_PBE0-D3(BJ)": {"bonds_to_the_centre": [{"ligand": "Cl", "count": 3, "distances_Å": {"Mo–Cl": 2.306}, "bond_order": 0.89, "relaxed_force_constant_N_per_m": 153, "ligand's_intrinsic_charge_e": -0.27}, {"ligand": "Cl", "count": 1, "distances_Å": {"Mo–Cl": 2.346}, "bond_order": 0.78, "relaxed_force_constant_N_per_m": 124, "ligand's_intrinsic_charge_e": -0.32}, {"ligand": "Cl", "count": 1, "distances_Å": {"Mo–Cl": 2.372}, "bond_order": 0.74, "relaxed_force_constant_N_per_m": 121, "ligand's_intrinsic_charge_e": -0.35}, {"ligand": "hmds", "count": 1, "distances_Å": {"Mo–N": 1.861}, "bond_order": 1.38, "relaxed_force_constant_N_per_m": 375, "ligand's_intrinsic_charge_e": 0.2}], "angles_degrees": {"Cl–Mo–Cl": [81, 82, 84, 86, 94, 96, 108, 164, 167], "Cl–Mo–N": [84, 85, 101, 105, 156]}, "centre's_charge_e": {"intrinsic": 1.33, "Bader": 2.31}, "dipole_moment_D": 6.93, "highest_filled_level_eV": -7.9, "orbital_gap_eV": 3.12, "zero_point_energy_kJ_per_mol": 624.4, "entropy_at_298_K_J_per_mol_K": 700, "strongest_harmonic_infrared_bands_[cm⁻¹,km/mol]": [[752, 172], [803, 209], [846, 235], [890, 143], [906, 220]], "atoms_Å": "Mo 0.000 0.000 0.000; Cl -0.223 -1.831 1.383; Cl -2.258 0.252 -0.441; Cl -0.092 -1.238 -1.936; Cl 2.256 -0.637 0.089; Cl -0.528 1.122 2.021; C 1.283 4.256 0.789; Si 2.028 2.610 0.310; C 3.428 2.686 -0.921; C 2.744 1.907 1.883; N 0.663 1.659 -0.523; Si -0.258 2.657 -1.814; C -1.607 3.550 -0.882; C -0.888 1.633 -3.229; C 0.905 3.858 -2.653; H 0.844 4.841 -0.015; H 2.081 4.853 1.241; H 0.520 4.090 1.552; H 3.280 3.365 -1.756; H 3.624 1.685 -1.309; H 4.319 3.005 -0.373; H 3.569 1.229 1.677; H 3.137 2.767 2.435; H 2.025 1.404 2.524; H -1.795 3.100 0.092; H -1.346 4.598 -0.735; H -2.535 3.504 -1.456; H -1.291 2.354 -3.948; H -1.676 0.931 -2.968; H -0.082 1.089 -3.722; H 0.258 4.426 -3.329; H 1.637 3.336 -3.269; H 1.419 4.570 -2.014"}}, {"species": "MoCl5", "name": "molybdenum pentachloride", "formula": "Cl5Mo", "spin": "doublet", "⟨S²⟩_in_ωB97M-V": 0.757, "starts_relaxed": {"by the learned potential": 16, "by DFT, until clearly higher": 6}, "in_PBE0-D3(BJ)": {"bonds_to_the_centre": [{"ligand": "Cl", "count": 2, "distances_Å": {"Mo–Cl": 2.229}, "bond_order": 1.02, "relaxed_force_constant_N_per_m": 234, "ligand's_intrinsic_charge_e": -0.21}, {"ligand": "Cl", "count": 2, "distances_Å": {"Mo–Cl": 2.291}, "bond_order": 0.89, "relaxed_force_constant_N_per_m": 210, "ligand's_intrinsic_charge_e": -0.31}, {"ligand": "Cl", "count": 1, "distances_Å": {"Mo–Cl": 2.205}, "bond_order": 1.07, "relaxed_force_constant_N_per_m": 226, "ligand's_intrinsic_charge_e": -0.17}], "angles_degrees": {"Cl–Mo–Cl": [89, 93, 119, 121, 174]}, "centre's_charge_e": {"intrinsic": 1.2, "Bader": 2.09}, "centre's_intrinsic_spin_population": 0.89, "dipole_moment_D": 0.82, "highest_filled_level_eV": -7.73, "orbital_gap_eV": 2.44, "zero_point_energy_kJ_per_mol": 17.7, "entropy_at_298_K_J_per_mol_K": 401, "strongest_harmonic_infrared_bands_[cm⁻¹,km/mol]": [[151, 13], [180, 4], [396, 198], [429, 148], [452, 115]], "atoms_Å": "Mo 0.000 0.000 0.000; Cl -1.721 0.029 -1.417; Cl -1.262 -1.284 1.418; Cl 0.102 1.559 1.590; Cl 1.571 -1.539 -0.168; Cl 1.106 1.438 -1.401"}}, {"species": "hmds", "name": "bis(trimethylsilyl)aminyl radical", "formula": "C6H18NSi2", "smiles": "C[Si](C)(C)[N][Si](C)(C)C", "spin": "doublet", "⟨S²⟩_in_ωB97M-V": 0.754}], "notes_on_the_results": {"doubts": ["ωB97M-V's reaction energy is 42 kJ/mol below CCSD(T)'s 183 (both electronic), so the main value is unsure.", "The reaction energy by ωB97M(2) lies 38 kJ/mol outside the range of ωB97M-V, PBE0-D3(BJ) and r²SCAN-D4. Either side may be wrong, as where one determinant describes a species badly."]}, "run_times": ["search over shapes, conformers and spins, with the learned potential OrbMol-v2, 3 runs (6 to 33 atoms): 22 to 308 s each on 4 vCPUs (AMD EPYC, Intel Xeon).", "PBE0-D3(BJ) relaxations and vibrations, in the DFT code (33 atoms): 1,066 s on 16 vCPUs (AMD EPYC).", "single points in four functionals, with PBE0's charges and bond orders, in the DFT code, 2 runs (33 atoms): 479 to 671 s each on 16 vCPUs (AMD EPYC).", "PBE0-D3(BJ) relaxations and vibrations, in the DFT code (6 atoms): 1,957 s on 4 vCPUs (AMD EPYC).", "single points in four functionals, with PBE0's charges and bond orders, in the DFT code, 2 runs (6 atoms): 144 to 181 s each on 4 vCPUs (AMD EPYC).", "PBE0-D3(BJ) relaxations and vibrations, in the DFT code (27 atoms): 251 s on 8 vCPUs (AMD EPYC).", "single points in four functionals, with PBE0's charges and bond orders, in the DFT code, 2 runs (27 atoms): 218 to 326 s each on 8 vCPUs (AMD EPYC, Intel Xeon).", "PBE0 single points without and with spin–orbit coupling, in the DFT code (33 atoms): 55 s on 16 vCPUs (AMD EPYC).", "CCSD(T) in a triple-zeta basis, and MP2 in a quadruple-zeta one, in the DFT code, 2 runs (27 to 33 atoms): 80 to 137 s each on one H200.", "PBE0 single points without and with spin–orbit coupling, in the DFT code (6 atoms): 94 s on 4 vCPUs (AMD EPYC).", "CCSD(T) in a triple-zeta basis, and MP2 in a quadruple-zeta one, in the DFT code (6 atoms): 484 s on 16 vCPUs (AMD EPYC).", "PBE0 single points without and with spin–orbit coupling, in the DFT code (27 atoms): 136 s on 8 vCPUs (AMD EPYC).", "PBE0-D3(BJ) single points of the two unrelaxed fragments, in the DFT code (6 atoms): 14 s on 16 vCPUs (AMD EPYC).", "ωB97M-V relaxation and vibrations, in the DFT code (33 atoms): 845 s on 32 vCPUs (AMD EPYC).", "ωB97M-V relaxation and vibrations, in the DFT code (6 atoms): 676 s on 8 vCPUs (AMD EPYC).", "ωB97M-V relaxation and vibrations, in the DFT code (27 atoms): 299 s on 16 vCPUs (AMD EPYC)."]}